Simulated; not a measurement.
{"title": "The residual resistivity of CuAl2 (θ phase) with P on sites of Al, 6.2 for each 100 of all its sites, which is 9% of its Al sites", "composition, at.%": {"Cu": 33.3, "Al": 60.5, "P": 6.2}, "the perfect crystal": "CuAl2 (θ phase), I4/mcm (140)", "series": ["The residual resistivity of CuAl2 (θ phase) with P on sites of Al", "The residual resistivity of CuAl2 (θ phase) with defects, about 6 for each 100 of all the crystal's sites", "The residual resistivity of aluminides with P on sites of Al, about 6 for each 100 of all the crystal's sites"], "method": "The Kubo–Greenwood formula, summed by our own script on the levels and velocities of plane-wave PAW DFT in VASP 6.6.1, in r²SCAN, PBEsol and LDA, all on structures that PBEsol relaxed at 400 eV on 2×2×2 k-points. Each method has one self-consistent run on each cell, on 8 other inequivalent k-points, at 400 eV, with a Gaussian smearing of 0.1 eV and the PBE PAW datasets Al, P and Cu. The runs have no spin, and no moments were tried. A periodic cell conducts perfectly by itself, so each one's conductivity, as a mean over directions, was summed with an added scattering rate η of 0.1 to 0.5 eV (a Lorentzian's half width), and fitted to 1/(ρ + aη) + cη. The result is the cells' mean ρ, and the extrapolation is our own. The atoms are at rest, so it leaves out phonons, as well as grain boundaries, surfaces, spin–orbit coupling and localisation beyond the cell.", "structures found by": "Three supercells of different shapes each had 70 Cu and 140 Al sites. In each, 13 random Al atoms were replaced by P. Each cell was shaken and relaxed on the learned potential PET-MAD, and PBEsol then relaxed its atoms and its cell. The disorder is frozen in, and wasn't annealed. We didn't calculate whether the crystal would hold so much, or would hold it in this form, so a real film may instead have other defects, clusters or a second phase.", "our tests": "We compared about 680 of our results with about 3 defects for each 100 sites, in PBEsol, with the dilute limit by another method and program, which they needn't match exactly. In hosts with ample carriers, about 530 defects with no spin gave a median of 0.99 times that limit, with four fifths between 0.78 and 1.22 times, and all between 0.3 and 2.5. Another 70 weak scatterers, whose limit is under 5 µΩ·cm, gave 0.8 to 2.3 times, and 34 that were run with spin 0.2 to 1.9. In semimetals and other hosts with few carriers, 46 gave 0.1 to 3.3 times. That leaves out the cases that we call unresolved and ten whose guests lay in another place, and no larger amount was compared. The functionals share these errors, so their spread is no bound on them.", "lab check": "This method narrowly passed its lab check on crystals. r²SCAN (or PBEsol, for three with moments) was off by a factor of 1.32 on average, where our limit for passing is 1.35, against the measured residual resistivities of 21 crystals with 2 to 26% of vacancies or solutes. It gave 0.6 to 1.3 times the measured value, but 3.5 times for one nitride whose perfect crystal is unstable. It put in the right order all ten pairs that differ only in amount, and whose measured values differ by over 20%. None had interstitials or exchanged atoms, and none was of NiAl, TiN, Ru, Mo, Rh or Ir.", "results": {"r²SCAN": {"the residual resistivity, in µΩ·cm": 27.8, "the same from each cell alone, µΩ·cm": [30.6, 24.8, 27.9], "the same from η of 0.2 to 0.6 eV, µΩ·cm": 29.5, "the same for the perfect crystal, which should give zero, µΩ·cm": 0.8, "states at the Fermi level, per eV and atom": 0.28, "the perfect crystal's states there": 0.29}, "PBEsol": {"the residual resistivity, in µΩ·cm": 25.4, "the same from each cell alone, µΩ·cm": [27.7, 22.7, 25.9], "the same from η of 0.2 to 0.6 eV, µΩ·cm": 27.0, "the same for the perfect crystal, which should give zero, µΩ·cm": 0.7, "states at the Fermi level, per eV and atom": 0.29, "the perfect crystal's states there": 0.31}, "LDA": {"the residual resistivity, in µΩ·cm": 25.0, "the same from each cell alone, µΩ·cm": [27.2, 22.3, 25.5], "the same from η of 0.2 to 0.6 eV, µΩ·cm": 26.6, "the same for the perfect crystal, which should give zero, µΩ·cm": 0.7, "states at the Fermi level, per eV and atom": 0.29, "the perfect crystal's states there": 0.31}}, "the methods' range, as % of their mean": 11, "the resistivity over the number of defects for each 100 of all the sites, µΩ·cm": {"r²SCAN": 4.5, "PBEsol": 4.1, "LDA": 4.0}, "each element's rough share of the states at the Fermi level within the atoms' spheres, in r²SCAN, %": {"Cu": 53, "Al": 40, "P": 7}, "the relaxed cells, in PBEsol": {"density, g/cm³": 4.56, "the perfect crystal's density, g/cm³": 4.49, "swelling over the perfect crystal with as many sites, % by volume (unsure by 0.5 points or more)": -1.0, "the largest principal strain of any cell against the perfect crystal, at equal volumes, % (unsure by up to 2 points)": 1.1, "rms move of the atoms from their sites, Å": 0.11, "shortest and typical distance from an atom of the first element to the nearest of the second, Å": {"P–P": [2.42, 3.87], "P–Cu": [2.37, 2.44], "P–Al": [2.45, 2.51], "Cu–Cu": [2.38, 2.42], "Cu–Al": [2.46, 2.52], "Al–Al": [2.62, 2.7]}}, "the first cell": {"vectors, Å": [[-11.929, -5.977, 4.882], [-5.927, 11.898, -4.858], [-2.974, -8.924, -12.133]], "atoms, Å": [["Al", -16.81, -2.05, -9.69], ["Al", -15.86, -5.02, -9.73], ["Al", -16.86, -3.92, -7.26], ["Al", -13.93, 0.94, -12.22], ["Al", -12.84, -1.99, -12.2], ["Al", -13.94, -0.91, -9.72], ["Al", -4.99, -7.94, -9.7], ["Al", -9.88, -1.02, -12.09], ["Al", -10.91, 2.02, -12.17], ["Al", -14.19, -5.26, -7.28], ["Al", -12.83, -9.85, -4.81], ["Al", -12.84, -7.95, -7.24], ["Al", -13.95, -6.93, -4.78], ["Al", -11.05, -2.08, -9.71], ["Al", -9.94, -6.83, -7.24], ["Al", -9.85, -5.01, -9.6], ["Al", -10.97, -3.85, -7.25], ["Al", -7.94, 0.9, -12.1], ["Al", -6.93, -3.92, -9.71], ["Al", -6.96, -2.05, -12.15], ["Al", -7.93, -1.0, -9.74], ["Al", -8.0, -4.95, -7.25], ["Al", -12.91, 1.98, -9.87], ["Al", -6.9, -7.97, -7.27], ["Al", -7.99, -6.87, -4.83], ["Al", -5.01, -2.03, -9.69], ["Al", -3.88, -6.89, -7.35], ["Al", -3.94, -4.99, -9.71], ["Al", -5.03, -3.87, -7.26], ["Al", -10.98, -7.9, -4.81], ["Al", -15.82, -1.06, -7.26], ["Al", -15.82, 0.96, -9.7], ["Al", -16.87, 2.05, -7.26], ["Al", -13.97, 0.87, -7.23], ["Al", -12.85, -1.93, -7.28], ["Al", -13.94, -0.93, -4.87], ["Al", -10.87, 3.99, -9.87], ["Al", -9.97, -0.96, -7.32], ["Al", -9.81, 0.88, -9.79], ["Al", -2.0, -5.0, -7.29], ["Al", -6.87, 2.04, -9.7], ["Al", -18.77, -2.05, -7.27], ["Al", -7.93, 5.01, -9.75], ["Al", -11.09, -2.12, -4.84], ["Al", -9.93, -6.87, -2.4], ["Al", -9.84, -4.97, -4.84], ["Al", -10.86, -3.93, -2.4], ["Al", -8.02, 0.96, -7.36], ["Al", -6.9, -3.95, -4.83], ["Al", -6.97, -1.95, -7.22], ["Al", -16.84, -2.05, -4.84], ["Al", -3.96, -0.94, -7.25], ["Al", -15.86, -5.03, -4.76], ["Al", -4.96, 2.05, -7.32], ["Al", -5.01, -2.03, -4.87], ["Al", -9.78, 5.02, -7.23], ["Al", -3.91, -5.01, -4.89], ["Al", -5.01, -3.96, -2.47], ["Al", -13.96, -5.0, -2.37], ["Al", -18.76, 2.02, -4.85], ["Al", -12.86, -7.94, -2.39], ["Al", -2.01, -0.99, -4.85], ["Al", -16.84, 3.93, -4.86], ["Al", -15.7, -0.86, -2.39], ["Al", -15.82, 0.94, -4.89], ["Al", -16.91, 2.01, -2.43], ["Al", -8.0, -5.0, -2.45], ["Al", -12.59, 2.15, -4.81], ["Al", -13.94, 4.97, -4.77], ["Al", -12.82, -2.08, -2.38], ["Al", -14.02, -0.95, 0.12], ["Al", -10.0, -1.02, -2.33], ["Al", -9.74, 0.71, -4.92], ["Al", -10.83, 1.91, -2.39], ["Al", -7.89, 6.9, -7.31], ["Al", -6.91, 3.93, -7.33], ["Al", -7.91, 5.03, -4.88], ["Al", -11.1, -2.17, 0.08], ["Al", -15.8, 4.91, -2.41], ["Al", -9.84, -5.05, 0.06], ["Al", -10.97, -3.94, 2.54], ["Al", -8.0, 0.87, -2.27], ["Al", -6.95, -4.06, 0.14], ["Al", -8.11, -0.94, 0.12], ["Al", -5.06, 3.83, -4.87], ["Al", -3.92, -0.94, -2.47], ["Al", -3.94, 0.88, -4.84], ["Al", -5.02, 1.97, -2.42], ["Al", -2.01, 0.94, -2.42], ["Al", -6.87, 7.93, -4.93], ["Al", -0.95, -2.03, -2.45], ["Al", -1.98, -0.97, -0.01], ["Al", -13.93, 6.84, -2.34], ["Al", -12.87, 1.98, 0.06], ["Al", -12.78, 3.86, -2.36], ["Al", -16.85, -3.98, -12.13], ["Al", -4.94, -2.0, 0.13], ["Al", -9.85, 4.87, -2.51], ["Al", -9.82, 6.91, -4.9], ["Al", -10.92, 7.97, -2.47], ["Al", -13.9, -5.06, -12.15], ["Al", -12.9, -9.89, -9.65], ["Al", -9.99, 0.95, 0.06], ["Al", -13.95, -6.94, -9.72], ["Al", -8.01, 6.82, -2.47], ["Al", -6.88, 3.93, -2.45], ["Al", -10.98, -3.89, -12.18], ["Al", -16.88, 3.86, -0.04], ["Al", -3.95, 4.97, -2.4], ["Al", -15.89, 0.95, 0.09], ["Al", -8.09, -0.85, -14.56], ["Al", -11.01, -7.92, -9.65], ["Al", -15.8, -0.98, -12.13], ["Al", -9.91, -10.94, -9.68], ["Al", -10.98, -9.85, -7.24], ["Al", -8.12, -5.15, -12.13], ["Al", -6.93, -9.8, -9.66], ["Al", -3.9, 0.87, 0.01], ["Al", -7.97, -6.9, -9.65], ["Al", -16.95, -8.0, -9.64], ["Al", -3.95, -6.93, -12.11], ["Al", -12.92, -2.05, 2.55], ["Al", -5.05, -3.96, -12.1], ["Al", -13.98, -11.0, -7.23], ["Al", -18.71, -3.91, -9.7], ["Al", -18.75, -2.08, -12.09], ["Al", -19.87, -0.98, -9.7], ["P", -15.95, -7.03, -7.25], ["P", -12.78, -3.87, -9.81], ["P", -9.84, 0.96, -14.63], ["P", -12.83, -3.88, -4.78], ["P", -11.32, 2.39, -8.01], ["P", -7.98, -1.02, -4.76], ["P", -12.97, 4.03, -7.35], ["P", -13.91, 0.88, -2.42], ["P", -12.91, -3.94, 0.07], ["P", -10.75, 3.87, -4.85], ["P", -6.86, 2.09, -4.95], ["P", -6.68, -2.36, -1.65], ["P", -6.96, 2.01, 0.09], ["Cu", -17.88, -5.98, -8.46], ["Cu", -5.9, -0.02, -10.93], ["Cu", -14.79, -3.03, -10.93], ["Cu", -14.75, -3.07, -8.5], ["Cu", -11.82, 0.01, -13.4], ["Cu", -11.9, -0.02, -10.96], ["Cu", -14.91, -8.93, -6.03], ["Cu", -14.9, -8.95, -3.61], ["Cu", -12.02, -5.82, -8.49], ["Cu", -12.0, -5.84, -6.04], ["Cu", -8.98, -3.04, -10.9], ["Cu", -8.95, -2.94, -8.48], ["Cu", -8.96, -8.88, -6.05], ["Cu", -14.85, 2.98, -8.48], ["Cu", -5.96, -5.91, -8.47], ["Cu", -5.96, -5.93, -6.07], ["Cu", -17.82, -0.01, -8.48], ["Cu", -17.82, -0.01, -6.06], ["Cu", -14.76, -3.1, -6.05], ["Cu", -14.82, -2.96, -3.61], ["Cu", -11.9, 0.11, -8.5], ["Cu", -11.89, 0.03, -6.03], ["Cu", -8.87, 2.96, -10.95], ["Cu", -9.01, 2.97, -8.49], ["Cu", -11.94, -5.85, -3.62], ["Cu", -11.94, -5.87, -1.16], ["Cu", -8.95, -2.9, -6.02], ["Cu", -8.9, -2.89, -3.61], ["Cu", -5.96, 0.01, -8.48], ["Cu", -6.04, 0.08, -6.04], ["Cu", -5.92, -5.99, -3.63], ["Cu", -11.89, 5.81, -6.07], ["Cu", -2.96, -2.97, -6.09], ["Cu", -2.99, -3.0, -3.65], ["Cu", -5.87, 5.94, -8.52], ["Cu", -5.87, 5.9, -6.1], ["Cu", -14.73, 2.95, -6.05], ["Cu", -14.76, 2.87, -3.63], ["Cu", -14.88, -2.98, -1.16], ["Cu", -2.99, 2.94, -3.63], ["Cu", -11.92, 0.0, -3.62], ["Cu", -12.0, -0.05, -1.16], ["Cu", -8.9, 2.92, -6.05], ["Cu", -8.81, 2.82, -3.67], ["Cu", -11.91, -5.95, 1.24], ["Cu", -11.89, -5.99, 3.66], ["Cu", -8.91, -2.98, -1.15], ["Cu", -8.98, -3.03, 1.28], ["Cu", -6.08, 0.01, -3.65], ["Cu", -5.96, -0.11, -1.22], ["Cu", -8.92, 8.94, -6.08], ["Cu", -8.84, 8.93, -3.65], ["Cu", -14.83, 2.87, -1.21], ["Cu", -17.88, -5.99, -10.89], ["Cu", -11.84, 5.85, -3.67], ["Cu", -11.84, 5.92, -1.24], ["Cu", -11.97, -0.08, 1.27], ["Cu", -14.92, -8.91, -8.43], ["Cu", -8.86, 2.94, -1.19], ["Cu", -11.88, -5.92, -10.91], ["Cu", -5.93, 5.94, -3.64], ["Cu", -8.94, -3.0, -13.35], ["Cu", -11.91, -11.89, -8.43], ["Cu", -11.92, -11.92, -6.03], ["Cu", -9.0, -8.86, -10.92], ["Cu", -8.97, -8.88, -8.47], ["Cu", -3.03, 2.93, -1.18], ["Cu", -6.02, -5.96, -10.91], ["Cu", -8.88, 2.93, -15.78], ["Cu", -8.87, 2.91, -13.38]]}, "run_times": ["relaxations with the learned potential PET-MAD, and not DFT, 4 runs (210 atoms): 43 to 81 s each on 4 vCPUs (AMD EPYC, Intel Xeon).", "PBEsol relaxation, in VASP, 5 runs (210 atoms): 405 to 3,986 s each on 32 vCPUs (AMD EPYC, Intel Xeon).", "r²SCAN single point with optical matrix elements, in VASP, 6 runs (210 atoms): 1,344 to 3,354 s each on 32 vCPUs (AMD EPYC, Intel Xeon).", "PBEsol single point with optical matrix elements, in VASP, 6 runs (210 atoms): 1,406 to 2,120 s each on 32 vCPUs (AMD EPYC, Intel Xeon).", "LDA single point with optical matrix elements, in VASP, 6 runs (210 atoms): 1,262 to 1,886 s each on 32 vCPUs (AMD EPYC, Intel Xeon)."]}